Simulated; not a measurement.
{"step": "Al(N(CH3)2)2* + RuF5* → Al(N(CH3)2)2F* + RuF4*", "face": "RuAl(100)", "about": "Part of a network of reactions for the thermal atomic layer deposition of RuAl on itself. The slab was cut from the crystal at rev-vdW-DF2's lattice (a = 2.993 Å), and is 8.8 Å thick, with its lowest 57% of atoms held and Al outermost. In rev-vdW-DF2 it had the lowest surface energy of 8 endings of 5 low-index faces that aren't polar, each in its smallest cell, at chemical potentials midway between those of the film's equilibria with its two neighbouring solids. In rev-vdW-DF2's tests of this slab with Cl, CO and an adatom, a finer k-mesh than the energies' moved an energy of adsorption by up to 0.02 eV (0.9%), a wider cell (where the site was the same) by 0.02 eV (0.9%), and more held layers by 0.02 eV (1.2%), where the percentages are of those energies' mean size.", "method": "Plane-wave PAW DFT in our DFT code. rev-vdW-DF2 made the structures and vibrations, from starts that learned potentials proposed, and r²SCAN+rVV10, optB88-vdW and RPBE are single points on those structures. optB88-vdW is close kin to rev-vdW-DF2, so their agreement shows little, and RPBE has no dispersion, so it binds large fragments too weakly. A star marks what is adsorbed. Each fragment is alone in its cell on a clean face, where a film that grows is crowded and rough. Energies are electronic, with no zero-point energy unless they say so. The slab is Al48Ru36, with its lowest 48 atoms held, in a cell of 1.07 nm² by 25 Å, with a dipole correction. Its k-mesh is 2×2 shifted for structures and 3×3 for energies, which are extrapolated from a Gaussian smearing of 0.2 eV. Each energy had a search for lower electronic states. rev-vdW-DF2's also tested for a magnet, and the other methods have spin only where it found one. Reactants and products are each at their lowest found, and apart, from runs that aren't among those timed here. For a metal complex that any cycle doses, a whole silane, H2, O2, O3 and N2O, that is only among the forms in which it lands from the gas.", "search": "The learned potential PET-MAD began 36 scans and 80 guesses with the bonds half made, and refined the lowest.", "known_errors": ["Against 9 binding energies of H, O and small molecules on Ru, Rh and Ir, derived from measurements, the mean absolute error was 0.33 eV (29% of the mean size) in rev-vdW-DF2, 0.49 (43%) in r²SCAN+rVV10, 0.33 (29%) in optB88-vdW and 0.29 (25%) in RPBE. In rev-vdW-DF2, all of them were too strong. RPBE's error is mostly that of NH₃ and two alkanes, which it binds too weakly or not at all. In rev-vdW-DF2, 7 differences between them of over 0.2 eV (0.61 on average) were 25% off, and 100% had the right sign. So rev-vdW-DF2 missed our pass mark (0.2 eV and 25%, with differences under 50% off and 85% right in sign). Trends between faces are barely tested. No measured case had a halogen, a precursor or a large ligand, or was on Mo or a compound.", "In all 26 whole reactions that were checked against tabulated enthalpies (of metal halides, carbonyls and RuO₄), all four methods put the way from the gaseous precursor to the film too far uphill, by a mean 1.6 to 1.9 eV a molecule (47% to 57% of the mean size). Their spread doesn't show this error, and how it's shared among the steps is unknown.", "A random 162 steps were searched again on PET-MAD alone, about three times as hard and from another seed. In rev-vdW-DF2 its top was over 0.1 eV lower (about 14% of a typical barrier) in 24, and that much higher in 11. Only 10 of the lower ones were converged saddles that lead to the products, and those were at most 0.5 eV lower.", "As a test of the program alone, VASP made r²SCAN+rVV10 single points on the same structures for 1099 steps of smaller fragments without spin. Its barriers differed from our DFT code's by a mean 0.004 eV (0.6% of their mean size), and by at most 0.03."], "outcome": "Its barrier is unknown, which doesn't show that the step is slow. The search with the potential found no path from these reactants to these products.", "reaction_energy_eV": {"rev-vdW-DF2": -2.72, "r²SCAN+rVV10": -2.99, "optB88-vdW": -2.77, "RPBE": -2.53, "range": "0.46 eV, 17% of their mean size (0.27 eV without RPBE)", "signs": "agree"}, "run_times": ["a search for a fragment's poses with the learned potential PET-MAD (145 atoms): 949 s on 16 vCPUs (AMD EPYC).", "a search for a step's saddles with the learned potential PET-MAD (151 atoms): 5,102 s on 16 vCPUs (AMD EPYC)."]}